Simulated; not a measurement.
{"formula": "Ba2AuZn7", "space_group": "P-4m2", "property": "optical response and colour of a metal", "method": {"name": "r²SCAN", "program": "dft", "known_error": "In our tests on 21 metals, its reflectance near 633 nm missed the measured one by 4 percentage points in the median, but by 19 to 28 in copper, TiN and AuAl₂, and in an earlier test by 38 in VN."}, "notes": ["The spectrum is that of independent particles, without local fields or spin–orbit coupling. The free electrons' damping isn't calculated, but taken as 0.1 eV. The transitions between bands are smeared by 0.1 eV, and their lifetimes, which would smooth peaks and dips, are left out.", "A reflectance is a flat surface's at normal incidence, and the colour is that of its mirror reflection in daylight. They and ε are means over polarisations. The film is free-standing and has that mean ε, and the sunlight is AM1.5G. The sphere is far smaller than the wavelength, and a value for a range is a mean over photon energy.", "The lowest plasmon is taken as the first energy at which ε₁ rises through zero with an ε₂ under 2, or under 5 if that zero is sharp. The strongest peak of energy loss can lie far higher. Over 8 eV ε₁ often grazes zero, so the plasmon can be many eV wide, and another zero could have counted. Its energy hasn't been tested against measurement."], "values": {"unscreened_plasma_energy_of_free_electrons_eV": 4.42, "least_unscreened_plasma_energy_over_polarisations_eV": 3.72, "polarisation_of_plasmon_and_onset": "across c", "lowest_plasmon_eV": 9.78, "interband_onset_eV": null, "reflectance_percent": {"450 nm": 64, "550 nm": 68, "633 nm": 69, "650 nm": 69}, "permittivity_at_633_nm": {"ε1": -13, "ε2": 17}, "interband_ε2": {"0.5 eV": 83, "0.75 eV": 53, "1 eV": 35, "1.25 eV": 28, "1.5 eV": 25, "2 eV": 16, "3 eV": 6.2, "5 eV": 4.7}, "plasmonic_quality_−ε1/ε2_at_633_nm": 0.77, "colour_CIELAB": {"L*": 86, "a*": 1, "b*": 4, "C*": 4}, "sunlight_absorbed_by_an_opaque_piece_percent": 30, "daylight_through_a_10_nm_film_percent": 30, "width_of_hyperbolic_range_eV": 0.0, "absorption_of_a_small_sphere_in_water_um2_per_um3": {"400 to 700 nm": 23, "700 to 1350 nm": 4.4}, "mean_interband_ε2_from_800_to_2500_nm": 41}, "structure": {"cell": {"a": 4.534, "c": 10.752}, "sites": [["Ba", "2g", 0, 0.5, 0.2494], ["Au", "1a", 0, 0, 0], ["Zn", "1b", 0.5, 0.5, 0], ["Zn", "1c", 0.5, 0.5, 0.5], ["Zn", "1d", 0, 0, 0.5], ["Zn", "2g", 0, 0.5, 0.6188], ["Zn", "2g", 0, 0.5, 0.8775]], "relaxed_in": "r²SCAN", "starting_structure": "a calculated one from the Alexandria database"}, "ground_state": {"method": "r²SCAN", "program": "dft", "energy_above_hull_meV_per_atom": 81, "magnetic_order": "none"}, "notes_on_the_results": {"notes": ["The free electrons' plasma energy is 4.42 eV (4.7 across c and 3.7 along c). The plasmon is given for light polarised across c, where the crystal conducts best. With the transitions between bands, the lowest plasmon lies at 9.78 eV, where that polarisation's ε₁ rises through zero and ε₂, with the free electrons' part, is 0.90.", "For light polarised across c, the ε₂ of the transitions between bands is already over 1 at 0.3 eV, the lowest energy that is looked at, so no onset is given. A clear window, in which it stays under 1 just above the plasmon, is looked for only where the plasmon lies under 5 eV.", "At 633 nm, depending on the polarisation, it reflects 68% across c and 71% along c, a contrast of 3 points.", "The absorption of a small sphere of it in water has no strong, clear peak between 0.5 and 5 eV, but rises to 112 μm² per μm³ by 5 eV. The sphere's plasmon needs ε₁ near −3.5 and a small ε₂.", "From 3.06 eV to 3.37 eV, ε₁ is negative for one polarisation and positive for another, and that is the widest of several such stretches. But to count as hyperbolic it has to be larger in size than ε₂ in both, and no such range is 0.05 eV wide. Within that stretch it comes nearest at 3.20 eV, where ε is −6.4 + 6.0i across c and 0.76 + 6.4i along c."]}, "run_times": {"this_property": ["r²SCAN single point with independent-particle optics (10 atoms, 256 k-points, 128-point k-mesh for the optics, 138 bands, k·p interpolation between the k-points): 1.7 min on 4 vCPUs (AMD EPYC)."]}}